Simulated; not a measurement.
{"formula": "CsLiCrO4", "space_group": "P2_1/c", "property": "phonon spectrum", "method": {"name": "harmonic phonons by finite displacements in r²SCAN", "program": "The DFT code for the forces and phonopy 4.13 for the interpolation, with our own scripts for the force constants and sums", "known_error": "In our tests of r²SCAN on insulators without moments, the highest optical frequency at Γ, without any longitudinal shift, was typically 1.3% from the measured one (91 crystals) and the entropy at 298 K 1.2% (62), with nine in ten within about 6 and 4%, but one soft polar mode was 30% too low."}, "notes": ["The force constants are from frozen waves at 8 distinct wavevectors, on a superlattice that is at least 11 Å across.", "The LO–TO splitting is from Born charges and ε∞ found by perturbation theory with r²SCAN.", "The optical frequencies at Γ are without the shift of the longitudinal modes.", "The sums over the modes are given whether or not the crystal survives to each temperature, and leave out anharmonicity and thermal expansion.", "An instability between the calculated wavevectors could be missed, as could a weak one to a uniform strain.", "The Debye temperature is that of a Debye spectrum with the same mean frequency, and can lie far from the usual one, which rests on the sound waves.", "The dispersion's lines are in the reciprocal axes of the conventional cell, and run from Γ up to the wave that doubles the primitive cell. A point with * is interpolated, which is least sure for the lowest branches, and can make a real mode imaginary. At ζ = 0 the longitudinal modes have their shift for that direction.", "Wavevectors q are in the reciprocal axes of the conventional cell.", "The remaining notes are on the crystal's structure and ground state.", "In a chromate or an alkali metal's vanadate, the gap in r²SCAN can be too wide, as four were by 15 to 23% in our tests."], "structure": {"cell": {"a": 5.593, "b": 9.068, "c": 11.186, "beta": 120.21}, "sites": [["Cs", "4e", 0.0466, -0.0015, 0.274], ["Li", "4e", 0.3518, 0.1865, 0.0909], ["Cr", "4e", 0.3153, 0.7062, 0.5722], ["O", "4e", 0.0058, 0.7438, 0.949], ["O", "4e", 0.3334, 0.5264, 0.5793], ["O", "4e", 0.3699, 0.7293, 0.221], ["O", "4e", 0.4531, 0.2286, 0.4632]], "relaxed_in": "r²SCAN", "starting_structure": "a calculated one from the Materials Project"}, "values": {"has_imaginary_modes": false, "highest_frequency_cm-1": 1009, "optical_frequencies_at_gamma_cm-1": [29, 36, 43, 46, 46, 50, 54, 55, 57, 59, 65, 66, 70, 77, 77, 82, 83, 95, 96, 97, 103, 104, 111, 117, 133, 133, 134, 142, 144, 150, 158, 174, 181, 337, 339, 340, 344, 345, 346, 350, 354, 361, 362, 366, 379, 385, 385, 391, 393, 395, 400, 407, 416, 428, 430, 441, 452, 454, 456, 467, 469, 469, 469, 480, 480, 907, 909, 913, 913, 914, 914, 918, 923, 925, 926, 942, 951, 952, 978, 983, 985], "highest_longitudinal_frequency_at_gamma_cm-1": 1009, "frequencies_at_zone_boundary_cm-1": {"q = (0, 0, 1/2)": [21, 21, 36, 36, 42, 42, 48, 48, 51, 51, 57, 57, 60, 60, 67, 67, 81, 81, 87, 87, 90, 90, 104, 104, 112, 112, 123, 123, 126, 126, 136, 136, 158, 158, 179, 179, 339, 339, 344, 344, 346, 346, 352, 352, 357, 357, 383, 383, 387, 387, 388, 388, 396, 396, 416, 416, 426, 426, 448, 448, 461, 461, 467, 467, 471, 471, 488, 488, 910, 910, 911, 911, 917, 917, 922, 922, 932, 932, 954, 954, 982, 982, 982, 982], "q = (0, 1/2, 0)": [26, 26, 29, 29, 42, 42, 48, 48, 50, 50, 58, 58, 60, 60, 71, 71, 72, 72, 83, 83, 90, 90, 105, 105, 110, 110, 122, 122, 135, 135, 142, 142, 155, 155, 178, 178, 339, 339, 343, 343, 346, 346, 354, 354, 359, 359, 378, 378, 382, 382, 391, 391, 398, 398, 418, 418, 433, 433, 453, 453, 456, 456, 468, 468, 469, 469, 481, 481, 908, 908, 913, 913, 915, 915, 924, 924, 927, 927, 942, 942, 978, 978, 998, 998], "q = (1/2, 0, 0)": [30, 32, 39, 45, 46, 47, 48, 52, 52, 53, 56, 61, 63, 64, 69, 71, 76, 88, 88, 93, 96, 102, 104, 107, 110, 119, 120, 128, 140, 149, 152, 158, 163, 165, 170, 170, 330, 334, 336, 337, 343, 345, 350, 359, 362, 364, 370, 373, 375, 380, 383, 386, 387, 400, 409, 416, 427, 433, 436, 441, 460, 460, 461, 466, 486, 490, 492, 492, 912, 915, 916, 918, 921, 922, 923, 928, 939, 942, 945, 949, 965, 966, 980, 988], "q = (0, 1/2, 1/2)": [31, 31, 34, 34, 34, 34, 47, 47, 51, 51, 58, 58, 66, 66, 68, 68, 78, 78, 88, 88, 94, 94, 96, 96, 114, 114, 117, 117, 128, 128, 136, 136, 159, 159, 179, 179, 341, 341, 342, 342, 348, 348, 350, 350, 361, 361, 377, 377, 385, 385, 389, 389, 399, 399, 414, 414, 434, 434, 449, 449, 464, 464, 467, 467, 474, 474, 479, 479, 911, 911, 911, 911, 917, 917, 922, 922, 931, 931, 939, 939, 976, 976, 998, 998], "q = (1/2, 1/2, 0)": [34, 34, 39, 39, 47, 47, 52, 52, 54, 54, 56, 56, 62, 62, 72, 72, 79, 79, 86, 86, 98, 98, 107, 107, 117, 117, 124, 124, 148, 148, 154, 154, 162, 162, 170, 170, 332, 332, 339, 339, 344, 344, 352, 352, 361, 361, 375, 375, 380, 380, 384, 384, 396, 396, 406, 406, 432, 432, 440, 440, 460, 460, 464, 464, 489, 489, 493, 493, 913, 913, 916, 916, 922, 922, 926, 926, 936, 936, 940, 940, 977, 977, 982, 982], "q = (1/2, 0, 1/2)": [39, 39, 43, 43, 44, 44, 48, 48, 53, 53, 59, 59, 68, 68, 72, 72, 88, 88, 92, 92, 99, 99, 109, 109, 119, 119, 120, 120, 141, 141, 144, 144, 162, 162, 171, 171, 333, 333, 337, 337, 342, 342, 356, 356, 367, 367, 373, 373, 377, 377, 385, 385, 398, 398, 406, 406, 433, 433, 434, 434, 460, 460, 463, 463, 482, 482, 494, 494, 914, 914, 917, 917, 923, 923, 932, 932, 938, 938, 946, 946, 967, 967, 980, 980], "q = (1/2, 1/2, 1/2)": [43, 43, 43, 43, 48, 48, 52, 52, 56, 56, 57, 57, 62, 62, 68, 68, 84, 84, 100, 100, 105, 105, 110, 110, 113, 113, 115, 115, 141, 141, 141, 141, 163, 163, 172, 172, 334, 334, 336, 336, 347, 347, 353, 353, 366, 366, 375, 375, 378, 378, 385, 385, 398, 398, 404, 404, 435, 435, 435, 435, 461, 461, 463, 463, 488, 488, 489, 489, 914, 914, 915, 915, 928, 928, 929, 929, 935, 935, 937, 937, 977, 977, 979, 979]}, "dispersion_cm-1": {"(ζ, 0, 0)": {"ζ = 0": [0, 0, 0, 29, 36, 43, 46, 46, 50, 55, 57, 59, 61, 65, 70, 73, 77, 77, 83, 83, 95, 97, 101, 103, 104, 111, 117, 133, 133, 137, 142, 144, 150, 158, 174, 181, 337, 339, 340, 344, 345, 346, 350, 357, 361, 362, 366, 379, 385, 385, 391, 393, 399, 403, 407, 417, 428, 430, 441, 452, 454, 456, 467, 469, 469, 480, 480, 504, 909, 912, 913, 914, 914, 918, 923, 925, 926, 942, 951, 952, 970, 979, 983, 985], "ζ = 1/4*": [30, 30, 36, 41, 43, 45, 49, 52, 54, 54, 57, 59, 64, 64, 68, 71, 78, 84, 87, 92, 95, 99, 103, 111, 115, 118, 120, 125, 128, 137, 138, 144, 156, 159, 174, 179, 337, 338, 340, 340, 342, 343, 350, 358, 363, 364, 371, 378, 380, 385, 388, 388, 394, 400, 408, 416, 423, 431, 441, 442, 455, 459, 466, 474, 476, 478, 483, 501, 911, 911, 915, 917, 921, 922, 924, 926, 932, 937, 950, 950, 970, 975, 978, 983], "ζ = 1/2": [30, 32, 39, 45, 46, 47, 48, 52, 52, 53, 56, 61, 63, 64, 69, 71, 76, 88, 88, 93, 96, 102, 104, 107, 110, 119, 120, 128, 140, 149, 152, 158, 163, 165, 170, 170, 330, 334, 336, 337, 343, 345, 350, 359, 362, 364, 370, 373, 375, 380, 383, 386, 387, 400, 409, 416, 427, 433, 436, 441, 460, 460, 461, 466, 486, 490, 492, 492, 912, 915, 916, 918, 921, 922, 923, 928, 939, 942, 945, 949, 965, 966, 980, 988]}, "(0, ζ, 0)": {"ζ = 0": [0, 0, 0, 29, 43, 43, 46, 46, 50, 54, 55, 59, 60, 65, 66, 70, 77, 77, 83, 89, 95, 95, 97, 103, 110, 111, 117, 133, 134, 135, 142, 145, 150, 159, 174, 181, 337, 339, 340, 343, 345, 349, 350, 354, 361, 362, 369, 381, 385, 385, 391, 393, 395, 399, 414, 416, 428, 441, 452, 454, 456, 457, 467, 469, 469, 469, 480, 480, 907, 909, 913, 914, 914, 915, 923, 925, 926, 927, 951, 952, 968, 978, 983, 1009], "ζ = 1/4*": [13, 19, 27, 31, 37, 42, 45, 49, 49, 54, 57, 58, 59, 62, 70, 70, 75, 75, 85, 88, 90, 92, 101, 105, 108, 112, 117, 129, 134, 136, 142, 143, 152, 157, 175, 180, 337, 340, 341, 344, 345, 348, 352, 354, 360, 360, 372, 381, 383, 385, 389, 392, 396, 399, 415, 419, 427, 439, 452, 455, 455, 456, 468, 469, 469, 470, 480, 480, 907, 909, 913, 914, 914, 915, 923, 925, 926, 927, 945, 947, 972, 982, 987, 1006], "ζ = 1/2": [26, 26, 29, 29, 42, 42, 48, 48, 50, 50, 58, 58, 60, 60, 71, 71, 72, 72, 83, 83, 90, 90, 105, 105, 110, 110, 122, 122, 135, 135, 142, 142, 155, 155, 178, 178, 339, 339, 343, 343, 346, 346, 354, 354, 359, 359, 378, 378, 382, 382, 391, 391, 398, 398, 418, 418, 433, 433, 453, 453, 456, 456, 468, 468, 469, 469, 481, 481, 908, 908, 913, 913, 915, 915, 924, 924, 927, 927, 942, 942, 978, 978, 998, 998]}, "(0, 0, ζ)": {"ζ = 0": [0, 0, 0, 29, 36, 43, 46, 46, 50, 55, 57, 58, 59, 65, 66, 70, 77, 82, 83, 94, 95, 96, 97, 103, 104, 111, 117, 133, 133, 136, 142, 144, 150, 158, 174, 181, 337, 339, 340, 345, 346, 347, 350, 354, 361, 362, 366, 379, 385, 388, 391, 393, 399, 401, 407, 417, 428, 430, 441, 452, 456, 465, 467, 469, 469, 480, 480, 490, 907, 909, 913, 914, 914, 918, 922, 923, 925, 942, 951, 952, 977, 983, 983, 985], "ζ = 1/4*": [14, 17, 32, 32, 33, 43, 45, 47, 51, 52, 57, 58, 61, 62, 67, 71, 76, 82, 83, 91, 94, 97, 98, 106, 107, 112, 119, 126, 131, 133, 136, 141, 152, 160, 177, 180, 337, 339, 342, 344, 346, 349, 350, 353, 357, 360, 374, 381, 386, 387, 391, 392, 395, 400, 410, 420, 424, 429, 444, 451, 457, 466, 466, 469, 470, 474, 485, 489, 908, 910, 912, 913, 915, 918, 920, 924, 927, 938, 953, 953, 978, 982, 982, 984], "ζ = 1/2": [21, 21, 36, 36, 42, 42, 48, 48, 51, 51, 57, 57, 60, 60, 67, 67, 81, 81, 87, 87, 90, 90, 104, 104, 112, 112, 123, 123, 126, 126, 136, 136, 158, 158, 179, 179, 339, 339, 344, 344, 346, 346, 352, 352, 357, 357, 383, 383, 387, 387, 388, 388, 396, 396, 416, 416, 426, 426, 448, 448, 461, 461, 467, 467, 471, 471, 488, 488, 910, 910, 911, 911, 917, 917, 922, 922, 932, 932, 954, 954, 982, 982, 982, 982]}}, "density_of_states": {"bin_width_cm-1": 100, "percent_of_modes": [26, 17, 0, 21, 17, 0, 0, 0, 0, 19, 0]}, "mean_frequency_cm-1": 371, "mean_frequency_by_element_cm-1": {"Cs": 56, "Li": 414, "Cr": 446, "O": 421}, "debye_temperature_of_the_mean_frequency_K": 712, "widest_gap_cm-1": 403, "branch_groups": [{"branches": 36, "range_cm-1": [0, 181], "kinetic_energy_percent": {"O": 50, "Cs": 33, "Cr": 15}}, {"branches": 32, "range_cm-1": [330, 504], "kinetic_energy_percent": {"O": 56, "Li": 36}}, {"branches": 12, "range_cm-1": [907, 954], "kinetic_energy_percent": {"O": 77, "Cr": 23}}, {"branches": 4, "range_cm-1": [965, 1009], "kinetic_energy_percent": {"O": 70, "Cr": 30}}], "zero_point_energy_meV_per_atom": 69.0, "vibrational_free_energy_meV_per_atom": {"50 K": 68, "100 K": 64, "200 K": 49, "298 K": 26, "600 K": -80, "1000 K": -274}, "vibrational_entropy_J_per_K_mol_atoms": {"50 K": 4.6, "100 K": 10.3, "200 K": 19.1, "298 K": 25.9, "600 K": 40.4, "1000 K": 52.4}, "isochoric_heat_capacity_J_per_K_mol_atoms": {"50 K": 6.4, "100 K": 10.2, "200 K": 15.4, "298 K": 18.5, "600 K": 22.6, "1000 K": 24.0}, "isochoric_specific_heat_at_298_K_J_per_g_K": 0.507, "mean_on_site_force_constant_N_per_m": {"Cs": 30, "Li": 74, "Cr": 1025, "O": 266}, "rms_displacement_along_one_axis_at_298_K_Å": {"Cs": 0.161, "Li": 0.143, "Cr": 0.122, "O": 0.172}, "rms_displacement_along_one_axis_at_0_K_Å": {"Cs": 0.051, "Li": 0.084, "Cr": 0.046, "O": 0.075}, "rms_displacement_by_axis_at_298_K_Å": {"Cs": {"a": 0.173, "b": 0.151, "c": 0.155}, "Li": {"a": 0.14, "b": 0.145, "c": 0.139}, "Cr": {"a": 0.119, "b": 0.128, "c": 0.117}, "O": {"a": 0.164, "b": 0.175, "c": 0.171}}}, "ground_state": {"method": "r²SCAN", "program": "dft", "energy_above_hull_meV_per_atom": 0, "magnetic_order": "none"}, "notes_on_the_results": {"notes": ["The zone's boundary is listed only where a wave doubles the cell. The softest mode there has 63% of its kinetic energy on Cs, 23% on O and 12% on Cr. O moves furthest."]}, "run_times": {"this_property": ["r²SCAN single point (28 atoms, 32 k-points): 27 s on 4 vCPUs (AMD EPYC).", "r²SCAN single point, 191 runs: from 9 s (28 atoms, 32 k-points) to 39 s (56 atoms, 16 k-points) on 16 vCPUs, summing to 64 min.", "r²SCAN DFPT permittivity and Born charges with their ground state (28 atoms, 24 k-points, further k-points of its own for the field's response): 19 s on 16 vCPUs (AMD EPYC).", "phonopy, phonon spectrum and thermal properties from given force constants (28 atoms): 6 s on 4 vCPUs (AMD EPYC).", "phonopy, phonon density of states from given force constants (28 atoms): 3 s on 4 vCPUs (AMD EPYC).", "phonopy, phonon dispersion from given force constants (28 atoms): 2 s on 4 vCPUs (AMD EPYC).", "Together these used 17 vCPU-hours."]}}